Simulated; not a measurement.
{"formula": "Mg2CrWO6", "space_group": "P2_1/c", "property": "band gap", "method": {"name": "HSE06, without phonons or spin–orbit coupling", "program": "dft", "known_error": "In our tests on 44 magnetic insulators of 3d metals, HSE06 missed the measured gap, mostly an edge of absorption, by 0.7 eV on average, and was usually too wide."}, "notes": ["The least direct gap is taken within one spin.", "Spin–orbit coupling, which is left out, may change this gap.", "An atomic sphere holds only a third to three quarters of a 4d or 5d ion's spin.", "Coordinates of k are in the reciprocal axes of the conventional cell.", "The remaining notes are on the crystal's structure and ground state.", "The gap in r²SCAN+U may be too narrow, but a U on Mo or W can also open a gap in a crystal that is really a metal.", "The magnetic orders were compared without spin–orbit coupling, which is strong on W, and can change which is lowest.", "r²SCAN+U can choose the wrong magnetic order, or give one to a crystal that really has none."], "caution": "Some of these results are doubtful; see the notes after them.", "values": {"band_gap_eV": 0.99, "gap_type": "indirect", "valence_top_at": "zone-boundary point k = (0.5, 0, 0)", "conduction_bottom_at": "Γ", "least_direct_gap_eV": 1.34, "least_direct_gap_at": "zone-boundary point k = (0.5, 0, 0)", "band_gap_with_spin_orbit_eV": null, "sizes_of_the_largest_moments_within_atomic_spheres_μB": {"Cr": 2.51, "W": 0.43}}, "structure": {"cell": {"a": 5.105, "b": 5.282, "c": 9.049, "beta": 124.13}, "sites": [["Mg", "4e", 0.2484, 0.0482, 0.7476], ["Cr", "2a", 0, 0, 0], ["W", "2d", 0.5, 0, 0.5], ["O", "4e", 0.126, 0.0765, 0.251], ["O", "4e", 0.2436, 0.6781, 0.0609], ["O", "4e", 0.3937, 0.1824, 0.0718]], "relaxed_in": "r²SCAN+U (U = 1 eV on Cr and 3 eV on W)", "starting_structure": "a calculated one from the Alexandria database"}, "ground_state": {"method": "r²SCAN+U", "program": "dft", "energy_above_hull_meV_per_atom": 104, "band_gap_eV": 0.97, "band_gap_with_spin_orbit_eV": 0.96, "magnetic_order": "ferromagnetic"}, "notes_on_the_results": {"notes": ["Both edges belong to the majority spin.", "HSE06 can hold up moments and open a false gap in a compound of a 4d or 5d metal that is really a metal, as many ruthenates and molybdates are.", "HSE06 with spin–orbit coupling isn't set up here for magnets. The change that the coupling makes in r²SCAN+U would leave a gap of 0.98 eV, but what it does to this partly filled shell there needn't hold in HSE06.", "The remaining notes are on the crystal's structure and ground state.", "Another structure of this formula, one from the Materials Project in space group P1, lies 22 meV per atom below the crystal.", "The lowest calculated mixture of competing phases rests on the fitted energy of W, with which that metal's compounds are usually off by 0.1 eV for each of its atoms, and seldom by over 0.3. Alloys and other metal-rich compounds of W are left out in r²SCAN+U, and one of them might lower the mixture.", "The gap depends on the magnetic order: on the k-points of the final runs in r²SCAN+U, an order with opposed spins at +6.1 meV per Cr or W atom has a gap about 0.3 eV wider than the given order's."]}, "run_times": {"this_property": ["HSE06 single point with band energies, 2 runs (20 atoms, 36 k-points, bands at 8 k-points, spin-polarised): 51 to 58 s each on 16 vCPUs (AMD EPYC).", "PBEsol+U single point, 2 runs (20 atoms, 18 k-points, spin-polarised): 9 to 10 s each on 4 vCPUs (AMD EPYC).", "PBEsol+U search for the lowest filling of the orbitals (20 atoms, 18 k-points, spin-polarised, light settings): 85 s on 4 vCPUs (AMD EPYC).", "Together these used 36 vCPU-minutes."]}}